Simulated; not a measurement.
{"formula": "TiOCl", "space_group": "Pmmn", "property": "the elastic constants, and the bulk, shear and Young's moduli", "method": {"name": "small strains, starting from the crystal as relaxed in optB86b-vdW", "program": "VASP 6.6.1", "run_in": "optB86b-vdW", "as_run": ["VASP strained the relaxed crystal, in optB86b-vdW."], "by_quantity": ["bulk modulus: optB86b-vdW, Hill's mean"], "in_general": "The cell is strained slightly along each independent direction, its atoms are relaxed, and the elastic constants are read from the stresses, in the ground state's own method and magnetic order. The moduli are Hill's means for a dense polycrystal at 0 K. They say how a perfect crystal gives at first, and nothing of when it yields or breaks. Our DFT code, VASP or ABINIT gives the forces and stresses, and our own scripts fit the constants to them. Outside our DFT code they also relax the atoms, and they correct VASP's stress for its cutoff."}, "notes": ["VASP strained the relaxed crystal, in optB86b-vdW."], "caution": "Some of these results are doubtful; see the notes after them.", "structure": {"origin_choice": 2, "cell": {"a": 3.233, "b": 3.996, "c": 7.492}, "sites": [["Ti", "2a", 0.25, 0.25, 0.0918], ["O", "2b", 0.25, 0.75, 0.0803], ["Cl", "2b", 0.25, 0.75, 0.6695]], "relaxed_in": "optB86b-vdW", "starting_structure": "a measured one from the Crystallography Open Database"}, "values": {"bulk_modulus_in_GPa": 41, "shear_modulus_in_GPa": 31, "Young's_modulus_in_GPa": 75}, "notes_on_the_results": {"notes": ["Elastic constants in GPa (atoms relaxed under strains of about 2%, x along a and y in the plane of a and b): C₁₁ = 150, C₁₂ = 4.3, C₁₃ = 16.5, C₂₂ = 233, C₂₃ = 16.3, C₃₃ = 29.9, C₄₄ = 16.3, C₅₅ = 15.7, C₆₆ = 44.6.", "A polycrystal, by Hill's mean: bulk modulus 41.0 GPa, shear modulus 31.5 GPa, Young's modulus 75.2 GPa, Poisson's ratio 0.19. The crystal is so anisotropic that the mean is only a rough guide, since Reuss's and Voigt's bounds put the bulk modulus between 27.9 and 54.1 GPa and the shear modulus between 22.6 and 40.4 GPa.", "A strain moves atoms by up to 0.07 Å, so a constant may depend on the strain's size."]}, "run_times": {"this_calculation": ["The learned potential PET-OMat, finite-difference Hessian to precondition DFT's relaxation, 7 runs (6 atoms): 9 to 13 s each on 4 vCPUs, summing to 77 s.", "VASP, optB86b-vdW relaxation in a fixed cell for the elastic constants, 7 runs (6 atoms, 3,213 k-points): from 8.0 min (3 steps) to 40 min (7 steps) on 16 vCPUs, summing to 3.2 h.", "VASP, optB86b-vdW single point for the elastic constants (6 atoms, 3,213 k-points): 3.7 min on 16 vCPUs (Intel Xeon).", "Together these used 52 vCPU-hours."]}}